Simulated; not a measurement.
{"conductor": "Mo3Al (A15)", "space_group": "Pm-3n (223)", "shape": "a free-standing wire along [110]", "atoms_in_the_bare_cut's_repeat": "Al4Mo11", "nominal_diameter_nm_at_r²SCAN's_lattice": 0.64, "series": ["The wires of Mo3Al (A15) along [110]"], "about": "The ballistic conductance counts the channels that are open along the current, with the atoms at rest. It's the most that this perfect periodic structure could pass, with ideal contacts, and isn't a resistivity: a real line conducts far less once it's longer than a mean free path, and roughness can scatter its surface's states most.", "method": "Plane-wave PAW DFT in VASP, in r²SCAN, PBEsol, RPBE and PBEsol+SOC, at 450 eV, with the datasets Al and Mo_pv, about 11 Å of vacuum and no dipole correction. The structure is r²SCAN's, and in PBEsol and RPBE it's scaled evenly to that method's own bulk volume, without being relaxed again. PBEsol+SOC adds spin–orbit coupling to PBEsol's converged potential, without further self-consistency. The self-consistent run, which gives the work function, has a Gaussian smearing of 0.06 eV, and k-points that span 60 Å or more. In its fixed potential we took the bands and their slopes at 27 k-points in r²SCAN, on a mesh that is 3 times as fine near the Fermi level. Our own script then continued each level linearly across its cell of that mesh, found the chemical potential at 300 K, and averaged the number of open channels over the electrons' energies. The bulk's values are calculated likewise, along the same direction. The nominal diameter and cross-section are those of a cylinder that holds the conductor's atoms at the bulk's mean volume for an atom. The excess energy is at 0 K, over as much of the bulk crystal as its atoms make, with the rest as Al metal. That is a lower bound, as the conductor may form a richer compound before it can stand beside that element. 1 fΩ m² is 10⁻¹⁵ Ω m², and one quantum is 77.5 µS.", "structure_found_by": "Of the round cuts of about this diameter through the crystal, we took the one that breaks the fewest bonds for its girth and keeps near the formula, by a count of bonds and not by DFT. It keeps r²SCAN's bulk lattice along its axis, in the shortest repeat. PBEsol relaxed all its atoms, both as cut and from a shaken start with no symmetry. The shaken one ended 0.613 eV lower, and r²SCAN then relaxed that. Longer repeats and other packings weren't searched, so it needn't be the lowest form, and a real wire might reconstruct or break up. r²SCAN's relaxation has 0.1 eV of smearing, and k-points that span 80 Å or more. With those it also tried a start with parallel moments and one with mixed signs. No moment of 0.1 μB stayed that lowers the cell by 3 meV, so the final runs start with no spin. r²SCAN was also searched again with its final run's settings, from parallel and mixed moments, and the lowest settled state is taken if it's over 3 meV lower, in that method alone and with no further relaxation. A gain of under 30 meV must also pass 3 meV on denser k-points. We also relaxed it once more from the start that gave r²SCAN's second state, but that didn't end clearly lower, so it isn't used.", "tests": "Our sums gave free electrons' exact conductance within 1% in one, two and three dimensions, but they can miscount at a node or a small gap, usually upwards, unless the mesh there is very fine. Several metals' bulk conductances are within about 1% of those that a second code, our DFT code, gave by another method, and CoSi's and CuAl2's within 3%. A finer mesh moved most tested bulks' by at most about 1%. In six wires, of Cu, Ru, Mo, NiAl, CoSi and NbAs, a cutoff of 600 eV, 5 Å more vacuum or denser k-points in the self-consistent run moved r²SCAN's conductance by at most 1.3%, its excess energy by 0.2% and its work function by 0.09 eV (2%). Two other settings matter more. ", "lab_check": "The conductance hasn't been checked against measurements. The work functions missed our check, on 24 clean faces of ten elements, in films of 1.5 nm or more, against Derry, Kern and Worth's recommended values (as arXiv:1902.07811 quotes them). On average r²SCAN's were 0.28 eV (5.9%) off, PBEsol's 0.20 eV (4.2%) and RPBE's 0.41 eV (8.7%), mostly too low, where our mark was 5%. Their changes between faces were 38 to 43% off, against a mark of 35%, though about 89% had the right sign.", "doubts": ["Some of these results are doubtful; see the notes after them."], "results": {"r²SCAN": {"ballistic_conductance_along": {"[110]": {"in_quanta_of_2e2_over_h": 2.14, "per_area_of_the_cross_section_per_fOhm_m2": 0.509, "the_bulk's_per_fOhm_m2": 0.497, "over_the_bulk's": 1.02, "quanta_with_the_chemical_potential_shifted_by_eV": {"-0.2": 1.5, "-0.1": 1.12, "+0.1": 2.28, "+0.2": 2.13}, "conductivity_over_the_bulk's_if_all_states_had_one_lifetime": 0.502}}, "density_of_states_at_the_chemical_potential_per_eV_and_atom_of_the_conductor": 0.792, "the_bulk's_density_of_states": 0.425, "work_function_eV": 3.67, "excess_energy_eV_per_atom": 1.728, "excess_energy_per_nominal_surface_J_m2": 2.94, "another_state_of_the_spins": {"from": "larger starting moments", "the_cell's_energy_over_the_state_above_eV": -0.003, "moments_muB": {"least": -0.01, "most": 0.05, "sum": 0.29}, "check": "With k-points that span 150 Å, starting from larger moments lowered the cell by 2.39 meV at best, perhaps in another state. That is under 3 meV, so the relaxation's own state is kept.", "conductance_per_area_per_fOhm_m2": {"[110]": 0.442}}}, "PBEsol": {"lengths_scaled_by": 0.9939, "ballistic_conductance_along": {"[110]": {"in_quanta_of_2e2_over_h": 2.4, "per_area_of_the_cross_section_per_fOhm_m2": 0.58, "the_bulk's_per_fOhm_m2": 0.485, "over_the_bulk's": 1.19, "quanta_with_the_chemical_potential_shifted_by_eV": {"-0.2": 1.74, "-0.1": 1.25, "+0.1": 2.51, "+0.2": 3.04}, "conductivity_over_the_bulk's_if_all_states_had_one_lifetime": 0.627}}, "density_of_states_at_the_chemical_potential_per_eV_and_atom_of_the_conductor": 0.711, "the_bulk's_density_of_states": 0.406, "work_function_eV": 3.75, "excess_energy_eV_per_atom": 1.769, "excess_energy_per_nominal_surface_J_m2": 3.04}, "RPBE": {"lengths_scaled_by": 1.0081, "ballistic_conductance_along": {"[110]": {"in_quanta_of_2e2_over_h": 2.29, "per_area_of_the_cross_section_per_fOhm_m2": 0.537, "the_bulk's_per_fOhm_m2": 0.489, "over_the_bulk's": 1.1, "quanta_with_the_chemical_potential_shifted_by_eV": {"-0.2": 1.83, "-0.1": 1.19, "+0.1": 2.47, "+0.2": 2.52}, "conductivity_over_the_bulk's_if_all_states_had_one_lifetime": 0.543}}, "density_of_states_at_the_chemical_potential_per_eV_and_atom_of_the_conductor": 0.825, "the_bulk's_density_of_states": 0.461, "work_function_eV": 3.57, "excess_energy_eV_per_atom": 1.505, "excess_energy_per_nominal_surface_J_m2": 2.52}, "PBEsol+SOC": {"lengths_scaled_by": 0.9939, "ballistic_conductance_along": {"[110]": {"in_quanta_of_2e2_over_h": 2.39, "per_area_of_the_cross_section_per_fOhm_m2": 0.576, "the_bulk's_per_fOhm_m2": 0.482, "over_the_bulk's": 1.2, "quanta_with_the_chemical_potential_shifted_by_eV": {"-0.2": 1.8, "-0.1": 1.27, "+0.1": 2.47, "+0.2": 2.63}, "conductivity_over_the_bulk's_if_all_states_had_one_lifetime": 0.626}}, "density_of_states_at_the_chemical_potential_per_eV_and_atom_of_the_conductor": 0.718, "the_bulk's_density_of_states": 0.406}}, "agreement_on_the_conductance_per_area": {"[110]": {"range_across_methods_as_percent_of_their_mean": 13, "it_is": "within 3% of the bulk's in at least one method"}}, "inside_the_wire": {"about": "In r²SCAN. The shares of the conductance along [110] weigh each state by its projections on the atoms' spheres, which favour d orbitals.", "a_bond_joins_atoms_of_the_ideal_cut_within_A": 3.32, "percent_of_the_bulk's_bonds_lost": 43, "mean_change_in_a_bond's_length_percent": -2.7, "widest_distance_across_between_nuclei_A": 5.2, "percent_of_atoms_that_lost_a_bond": 93, "percent_of_the_conductance_on_those": 96}, "structure_in_r²SCAN": {"repeat_A": [[7.0005, 0.0, 0.0]], "currents'_directions": {"[110]": [1.0, 0.0, 0.0]}, "atoms_A": [["Mo", 5.248, 4.334, 7.26], ["Mo", 2.727, 3.492, 6.115], ["Mo", 0.767, 3.485, 8.4], ["Mo", 2.701, 5.03, 8.311], ["Mo", 0.794, 5.037, 6.214], ["Al", 3.264, 2.416, 8.497], ["Al", 0.23, 2.424, 6.012], ["Al", 3.443, 6.008, 5.771], ["Al", 0.052, 5.999, 8.76], ["Mo", 5.253, 3.825, 4.871], ["Mo", 5.242, 3.811, 9.647], ["Mo", 4.623, 1.929, 5.985], ["Mo", 5.871, 1.922, 8.521], ["Mo", 4.514, 6.681, 8.175], ["Mo", 5.981, 6.686, 6.36]]}, "notes_on_the_results": {"doubts": ["In r²SCAN two starts ended in different states of the spins. "]}, "run_times": ["r²SCAN relaxation of a bulk crystal, in VASP, 4 runs (1 to 8 atoms): 12 to 125 s each on 16 vCPUs (AMD EPYC).", "r²SCAN bands of a bulk crystal, in VASP (8 atoms): 304 s on 32 vCPUs (AMD EPYC).", "PBEsol relaxation of a bulk crystal, in VASP, 4 runs (1 to 8 atoms): 6 to 59 s each on 16 vCPUs (AMD EPYC, Intel Xeon).", "PBEsol bands of a bulk crystal, in VASP (8 atoms): 100 s on 32 vCPUs (AMD EPYC).", "RPBE relaxation of a bulk crystal, in VASP, 4 runs (1 to 8 atoms): 6 to 46 s each on 16 vCPUs (AMD EPYC, Intel Xeon).", "RPBE bands of a bulk crystal, in VASP (8 atoms): 127 s on 32 vCPUs (Intel Xeon).", "PBEsol bands with spin–orbit coupling of a bulk crystal, in VASP (8 atoms): 457 s on 32 vCPUs (Intel Xeon).", "PBEsol relaxation of a wire, in VASP, 2 runs (15 atoms): 233 to 4,405 s each on 32 vCPUs (AMD EPYC, Intel Xeon).", "r²SCAN relaxation of a wire, in VASP (15 atoms): 717 s on 32 vCPUs (AMD EPYC).", "r²SCAN single point of a wire, in VASP, 7 runs (15 atoms): 171 to 2,651 s each on 32 vCPUs (AMD EPYC).", "r²SCAN bands of a wire, in VASP, 2 runs (15 atoms): 877 to 2,650 s each on 32 vCPUs (AMD EPYC).", "r²SCAN single point of a bulk crystal, in VASP, 2 runs (1 to 8 atoms): 20 to 329 s each on 16 vCPUs (AMD EPYC, Intel Xeon).", "PBEsol bands of a wire, in VASP (15 atoms): 494 s on 32 vCPUs (AMD EPYC).", "PBEsol single point of a bulk crystal, in VASP, 2 runs (1 to 8 atoms): 5 to 147 s each on 16 vCPUs (AMD EPYC).", "RPBE bands of a wire, in VASP (15 atoms): 410 s on 32 vCPUs (AMD EPYC).", "RPBE single point of a bulk crystal, in VASP, 2 runs (1 to 8 atoms): 37 to 283 s each on 16 vCPUs (AMD EPYC).", "PBEsol bands with spin–orbit coupling of a wire, in VASP (15 atoms): 1,484 s on 32 vCPUs (AMD EPYC).", "r²SCAN relaxation and then bands of a wire, in VASP (15 atoms): 2,791 s on 32 vCPUs (AMD EPYC)."]}